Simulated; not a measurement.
{"formula": "SeS2", "space_group": "P1", "property": "orbital make-up of the electronic states", "method": {"name": "r²SCAN+rVV10, with Löwdin's projections of the states", "program": "our DFT code", "known_error": "In our tests on 61 crystals, our DFT code and VASP agreed within 0.05 eV on a centre and 1 point on a share nine times in ten, but another choice of orbitals often changes a share by 10 to 60% of itself, and typically moves a centre by 0.1 eV, or by 0.3 for an early metal's d and 0.7 for a metal's p."}, "notes": ["Our DFT code projects the states on free atoms' orbitals, made orthogonal by Löwdin's method, and our own script averages over energy, so counts and shares are approximate.", "A shell's centre is the mean energy of the middle 80% of its filled states, over all its element's atoms, and its marks are the means around their 10% and 90% points. Its count includes its share of the bonds, so a formally empty shell has one too.", "Energies are from the valence-band top, and states are counted down to −17 eV. A shell may have gaps between its marks, so its centre is a mean and needn't be a level. Weight in a distant band can pull a mark far out, and the centre too.", "The shares of the highest filled and the lowest empty state are means over any states that are degenerate with them. Those within 0.3 eV can differ, since a flatter band nearby can outweigh that state.", "The rest of the states lies in shells that aren't named, such as most elements' outer s, or in no orbital, as between the atoms.", "These states are calculated without spin–orbit coupling, which would split Se 4p.", "The remaining notes are on the crystal's structure and ground state.", "The gap in r²SCAN+rVV10 is typically 20 to 30% too narrow, by our tests."], "values": {"filled_shells": {"Se 4p": {"electrons_per_atom": 4.0, "centre_eV": -3.12, "lower_mark_eV": -7.9, "upper_mark_eV": -0.6}, "S 3p": {"electrons_per_atom": 4.1, "centre_eV": -3.9, "lower_mark_eV": -9.0, "upper_mark_eV": -1.2}}, "shares_within_0.3_eV_of_the_valence_band_top_percent": {"Se 4p": 54, "S 3p": 43, "the rest": 3}, "shares_within_0.3_eV_of_the_conduction_band_bottom_percent": {"S 3p": 51, "Se 4p": 35, "the rest": 15}, "shares_of_the_highest_filled_state_percent": {"S 3p": 50, "Se 4p": 47, "the rest": 3}, "shares_of_the_lowest_empty_state_percent": {"S 3p": 51, "Se 4p": 35, "the rest": 14}}, "structure": {"cell": {"a": 5.006, "b": 6.242, "c": 6.708, "alpha": 111.83, "beta": 101.57, "gamma": 110.14}, "sites": [["Se", "1a", 0, 0, 0], ["Se", "1a", 0.5018, 0.7573, 0.4695], ["S", "1a", 0.2231, 0.1607, 0.3757], ["S", "1a", 0.5373, 0.6671, 0.9364], ["S", "1a", 0.6181, 0.1232, 0.4623], ["S", "1a", 0.6185, 0.5357, 0.1529]], "relaxed_in": "r²SCAN+rVV10", "starting_structure": "a calculated one from the Alexandria database"}, "ground_state": {"method": "r²SCAN+rVV10", "program": "our DFT code", "energy_above_hull_meV_per_atom": 107, "magnetic_order": "none"}, "notes_on_the_results": {"notes": ["The remaining notes are on the crystal's structure and ground state.", "Another structure of this formula, one from Alexandria in space group P1 too but with its atoms arranged differently, lies 62 meV per atom below the crystal."]}, "run_times": {"this_property": ["Our DFT code, r²SCAN+rVV10 single point with density of states (6 atoms, 150 k-points, 1,430-point k-mesh for the density of states): 42 s on 16 vCPUs (AMD EPYC)."]}}